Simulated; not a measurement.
{"formula": "Rh2Pt4Cu3", "space_group": "C2/m", "property": "magnetic ground state among collinear orders", "method": {"name": "r²SCAN", "program": "dft", "known_error": "On metals with no moment on V to Ni or in an f shell in our tests, it told rightly whether a magnet has a net moment or is an antiferromagnet in 4 of 7, gave moments to 7 of 18 that have no magnetic order, and made weak magnets' moments several times too large. Its competing phases and elements may have used any of our builds. Put on one zero, their energies agreed within 0.13 meV per atom in nine of ten, but about one magnetic run in fifty ended in another state."}, "notes": ["The moments are spins alone, and a site's is that within a sphere whose radius is about 0.4 of its atom's shortest bond.", "A label such as Pt1 counts that element's sites, in the structure's order.", "The values with spin–orbit coupling rest on a further run, with no atom moved and the spins started along c. All the others leave it out.", "The magnetic orders were compared without spin–orbit coupling, which is strong on Rh, and can change which is lowest."], "caution": "Some of these results are doubtful; see the notes after them.", "structure": {"cell": {"a": 13.826, "b": 2.723, "c": 6.618, "beta": 92.22}, "sites": [["Rh", "4i", 0.3346, 0, 0.0023], ["Pt", "4i", 0.2242, 0, 0.3289], ["Pt", "4i", 0.4503, 0, 0.6746], ["Cu", "2a", 0, 0, 0], ["Cu", "4i", 0.1104, 0, 0.6648]], "relaxed_in": "r²SCAN", "starting_structure": "a calculated one from the Alexandria database"}, "values": {"magnetic_order": "antiferromagnetic", "kind_of_order_is_decided_in_this_method": false, "net_moment_μB_per_formula_unit": 0.0, "site_moments_μB": {"Rh": [0.53, -0.53], "Pt1": [0.1, -0.1], "Pt2": [0.05, -0.05], "Cu1": [0.06, -0.06]}, "with_spin_orbit": {"sizes_of_spin_moments_μB": {"Rh": 0.26}}, "without_it_on_the_same_k_points": {"sizes_of_spin_moments_μB": {"Rh": 0.49}}, "list_of_orders": [{"order": "the ground state's order (spins opposed in none of the Rh–Rh pairs at 4.58 Å and all at 6.62 Å)", "energy_meV_per_magnetic_atom": -3.0}, {"order": "spins opposed in all of the Rh–Rh pairs at 4.58 Å and all at 6.62 Å (0.4 μB on Rh)", "energy_meV_per_magnetic_atom": -0.5}, {"order": "no moments", "energy_meV_per_magnetic_atom": 0}]}, "ground_state": {"method": "r²SCAN", "program": "dft", "energy_above_hull_meV_per_atom": 84}, "notes_on_the_results": {"notes": ["By their coarse meshes of k-points, the list's energies can be several meV off.", "The magnetic order is undecided, since the lowest states are too close to rank with confidence. The values are for one of them. Spins are parallel out to 5.45 Å, and opposed in all of the Rh–Rh pairs at 6.62 Å and in none at 7.05 Å. The spins form alternating (001) layers, 6.6 Å apart. Only some starts reach its moments, and DFT often gives such a metal moments that the real one lacks, so this one's may not be real.", "This is the lowest state found from 15 collinear starts. The list's distances and energies, per Rh, are from rougher runs with fewer k-points, on the structure relaxed from parallel spins. With the two compared states relaxed and with the full k-points, this state lies 3.2 meV per Rh below the state without moments."]}}